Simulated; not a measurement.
{"formula": "Rb2CdU2Te6", "space_group": "C2/m", "property": "effective masses", "method": {"name": "r²SCAN+rVV10 without spin–orbit coupling or phonons, as the bare bands' conductivity masses, averaged over each edge's carriers at 300 K", "program": "The DFT code and BoltzTraP2 26.3.1", "known_error": "We have no test on magnets or on bands as narrow as its holes', whose masses depend strongly on the functional, and whose real carriers often hop as small polarons."}, "notes": ["A carrier's mass is the harmonic mean over directions.", "The distance to the next band is the least at one k-point, among the states within 0.1 eV of the edge.", "The moments are held in their order, which a real crystal may have lost at 300 K. Another order, even of nearly the same energy, can halve or double a heavy mass.", "Values are capped at 50 mₑ. A heavier mass is only rough, and the interpolation's noise can make it far too light.", "In reality an actinide's 5f bands are much changed by spin–orbit coupling and by correlation, which are left out, so the figures for any edge that is made of them are only a rough guide.", "The remaining notes are on the crystal's structure and ground state.", "A partly filled 5f shell has several states in r²SCAN, and a calculation can end in one that is up to 0.1 eV per atom above the lowest, with another gap and another ranking of the magnetic orders.", "The ground state's moments on uranium are the spins alone, without the orbital moments that spin–orbit coupling brings. The real moments on uranium, and their order, may be quite different, or they may vanish.", "r²SCAN+rVV10 can choose the wrong magnetic order, or give one to a crystal that really has none."], "caution": "Some of these results are doubtful; see the notes after them.", "structure": {"cell": {"a": 7.587, "b": 13.171, "c": 9.022, "beta": 106.06}, "sites": [["Rb", "4g", 0, 0.1662, 0], ["Cd", "2c", 0, 0, 0.5], ["U", "4h", 0, 0.333, 0.5], ["Te", "4i", 0.2751, 0, 0.2959], ["Te", "8j", 0.2345, 0.1659, 0.6996]], "relaxed_in": "r²SCAN+rVV10", "starting_structure": "a calculated one from the Alexandria database"}, "values": {"electron_mass_mₑ": 2.3, "electron_masses_by_direction_mₑ": {"along b": 1.5, "along a": 1.7, "normal to the ab plane": "over 50"}, "electron_density_of_states_mass_mₑ": 4.2, "effective_density_of_conduction_states_at_300_K_per_cm3": 2.1e+20, "distance_to_the_next_conduction_band_of_its_spin_eV": 0.0, "hole_mass_mₑ": 7.1, "hole_masses_by_direction_mₑ": {"along a": 4.2, "along b": 5.5, "normal to the ab plane": "over 50"}, "hole_density_of_states_mass_mₑ": 8.2, "effective_density_of_valence_states_at_300_K_per_cm3": 5.9e+20, "distance_to_the_next_valence_band_of_its_spin_eV": 0.0}, "ground_state": {"method": "r²SCAN+rVV10", "program": "dft", "energy_above_hull_meV_per_atom": 63, "magnetic_order": "antiferromagnetic"}, "notes_on_the_results": {"notes": ["Electrons: 1.46 mₑ along b, 1.67 along a and 63 normal to the ab plane, with a harmonic mean of 2.30. Their density-of-states mass, with all bands and valleys, is 4.17 mₑ. At the edge's own wavevector, the next band of its spin lies 0.42 eV higher. Among the states within 0.1 eV of the edge, that vertical distance falls to zero.", "Holes: 4.17 mₑ along a, 5.54 along b and 250 normal to the ab plane, with a harmonic mean of 7.07. Their density-of-states mass, with all bands and valleys, is 8.22 mₑ. At the edge's own wavevector, the next band of its spin lies 0.05 eV lower. Among the states within 0.1 eV of the edge, that vertical distance falls to zero.", "The gap of these bands, 0.36 eV, is well under HSE06's, 1.86, so their edges may be other states than the real ones, or have other shapes.", "The magnetic cell is twice as large as the crystal's primitive cell. That folds the bands, so the next band can be the same one, brought from another wavevector.", "The remaining notes are on the crystal's structure and ground state.", "The ground state's band edges weren't searched for again with spin–orbit coupling, so its gap with that may be too wide.", "In r²SCAN+rVV10, a gap as narrow as this crystal's is often half the real one, or less."]}, "run_times": {"this_property": ["r²SCAN+rVV10 single point with band energies, 7 runs (22 atoms, 48 k-points, spin-polarised): from 51 s (bands at 1 k-point) to 8.1 min (bands at 320 k-points) on 16 vCPUs, summing to 25 min.", "BoltzTraP2, band interpolation and Boltzmann transport (22 atoms, 10 bands, 475 irreducible k-points): 11 s on 4 vCPUs (AMD EPYC).", "Together these used 6.8 vCPU-hours."]}}